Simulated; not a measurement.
{"formula": "NaTlTcCl6", "space_group": "P-31c", "property": "magnetic ground state among collinear orders", "method": {"name": "r²SCAN+rVV10", "program": "dft", "known_error": "On insulators without a U in our tests, it told rightly whether a magnet has a net moment or is an antiferromagnet in 124 of 135, missed measured ordered moments by 0.4 μB on average, and gave an order to 9 of 22 that really have none. Its competing phases and elements may have used any of our builds. Put on one zero, their energies agreed within 0.13 meV per atom in nine of ten, but about one magnetic run in fifty ended in another state."}, "notes": ["The moments are spins alone, and a site's is that within a sphere whose radius is about 0.4 of its atom's shortest bond. That holds only a third to three quarters of a 4d or 5d ion's spin.", "The values with spin–orbit coupling rest on a further run, with no atom moved and the spins started along c. All the others leave it out.", "Without a U, the gap in r²SCAN+rVV10 of a compound with moments on an open d shell can be several times too narrow."], "caution": "Some of these results are doubtful; see the notes after them.", "values": {"magnetic_order": "antiferromagnetic", "kind_of_order_is_decided_in_this_method": true, "net_moment_μB_per_formula_unit": 0.0, "site_moments_μB": {"Tc": [2.06, -2.06], "Cl": [0.04, -0.04]}, "with_spin_orbit": {"sizes_of_spin_moments_μB": {"Tc": 2.05}}, "without_it_on_the_same_k_points": {"sizes_of_spin_moments_μB": {"Tc": 2.06}}, "list_of_orders": [{"order": "the ground state's order (spins opposed in 2/3 of the Tc–Tc pairs at 6.82 Å and 1/3 at 7.46 Å)", "energy_meV_per_magnetic_atom": -5.7}, {"order": "spins opposed in 2/3 of the Tc–Tc pairs at 6.82 Å and half at 7.46 Å", "energy_meV_per_magnetic_atom": -5.4}, {"order": "spins opposed in 2/3 of the Tc–Tc pairs at 6.82 Å and 2/3 at 7.46 Å", "energy_meV_per_magnetic_atom": -5.1}, {"order": "spins opposed in none of the Tc–Tc pairs at 6.82 Å and all at 7.46 Å", "energy_meV_per_magnetic_atom": -4.9}, {"order": "parallel spins", "energy_meV_per_magnetic_atom": 0}]}, "structure": {"cell": {"a": 6.816, "c": 12.665}, "sites": [["Na", "2c", "1/3", "2/3", 0.25], ["Tl", "2b", 0, 0, 0], ["Tc", "2d", "2/3", "1/3", 0.25], ["Cl", "12i", 0.0437, 0.393, 0.6412]], "relaxed_in": "r²SCAN+rVV10", "starting_structure": "a calculated one from the Alexandria database"}, "ground_state": {"method": "r²SCAN+rVV10", "program": "dft", "energy_above_hull_meV_per_atom": 63}, "notes_on_the_results": {"notes": ["By their coarse meshes of k-points, the list's energies can be several meV off.", "Spins are opposed in 2/3 of the Tc–Tc pairs at 6.82 Å and in 1/3 at 7.46 Å. The spins form (100) layers 2.0 to 3.9 Å apart, two up and two down. With its spins parallel, the net moment is 3.00 μB per formula unit, which counts the spin outside the spheres too.", "This is the lowest state found from seven collinear starts. The list's distances and energies, per Tc, are from rougher runs with fewer k-points, on the structure relaxed from parallel spins. With the two compared states relaxed and with the full k-points, this state lies 5.7 meV per Tc below parallel spins. The list leaves out further states, from −2.5 up."]}}